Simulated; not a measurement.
{"formula": "K2MnBr6", "space_group": "P2_1/c", "property": "band gap", "method": {"name": "HSE06, without phonons or spin–orbit coupling", "program": "dft", "known_error": "In our tests on 44 magnetic insulators of 3d metals, HSE06 missed the measured gap, mostly an edge of absorption, by 0.7 eV on average, and was usually too wide."}, "notes": ["The least direct gap is taken within one spin.", "HSE06 can hold up moments and open a false gap in a compound that is really a metal, as many with one d electron or a mixed valence are.", "Coordinates of k are in the reciprocal axes of the conventional cell.", "The remaining notes are on the crystal's structure and ground state.", "r²SCAN+U+rVV10 can choose the wrong magnetic order, or give one to a crystal that really has none."], "values": {"band_gap_eV": 0.85, "gap_type": "indirect", "valence_top_at": "Γ", "conduction_bottom_at": "zone-boundary point k = (0.5, 0.5, −0.5)", "least_direct_gap_eV": 0.9, "least_direct_gap_at": "Γ", "sizes_of_the_largest_moments_within_atomic_spheres_μB": {"Mn": 3.56}}, "structure": {"cell": {"a": 7.072, "b": 7.08, "c": 12.717, "beta": 124.42}, "sites": [["K", "4e", 0.239, 0.0262, 0.7505], ["Mn", "2a", 0, 0, 0], ["Br", "4e", 0.1995, 0.2195, 0.4911], ["Br", "4e", 0.2644, 0.7088, 0.4846], ["Br", "4e", 0.2652, 0.5069, 0.7361]], "relaxed_in": "r²SCAN+U+rVV10 (U = 1.7 eV on Mn)", "starting_structure": "a guess, made by putting other elements into another crystal's structure, and relaxing or resizing it with learned potentials"}, "ground_state": {"method": "r²SCAN+U+rVV10", "program": "dft", "energy_above_hull_meV_per_atom": 45, "band_gap_eV": 0.23, "magnetic_order": "ferromagnetic"}, "notes_on_the_results": {"notes": ["Both edges belong to the majority spin."]}, "run_times": {"this_property": ["HSE06 single point with band energies, 2 runs (18 atoms, 18 k-points, spin-polarised): 53 s (bands at 7 k-points) and 77 s (bands at 8 k-points) on 16 vCPUs (AMD EPYC).", "HSE06 single point with band energies (18 atoms, 18 k-points, bands at 8 k-points, spin-polarised): 61 s on 32 vCPUs (Intel Xeon).", "PBEsol+U single point, 6 runs (18 atoms, 4 k-points, spin-polarised): 8 to 13 s each on 4 vCPUs, summing to 67 s.", "PBEsol+U search for the lowest filling of the orbitals (18 atoms, 4 k-points, spin-polarised, light settings): 15 s on 4 vCPUs (Intel Xeon).", "Together these used 73 vCPU-minutes."]}}